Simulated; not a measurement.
{"formula": "NbRuPtZn", "space_group": "I-4m2", "property": "Bader charges", "method": {"name": "r²SCAN, with Bader's analysis of the density", "program": "our DFT code", "known_error": "In our tests on over 100 crystals, our DFT code's and VASP's mean charges of an element differed by 0.01 e in the median, and by about 0.3 e at most, in perchlorates, where our DFT code's match a calculation with all the electrons."}, "notes": ["A Bader charge is not an oxidation state: in a salt it's usually smaller, and in an alloy it also counts how the atoms share the space.", "Our own script averages the atoms' charges, and gives any maximum of the density on a bond between two like atoms of a non-metal or metalloid to those atoms.", "Electrons between the atoms, as in an electride, count as an atom's unless the density has a maximum there.", "The values leave out spin–orbit coupling."], "structure": {"cell": {"a": 4.075, "c": 7.193}, "sites": [["Nb", "2a", 0, 0, 0], ["Ru", "2c", 0, 0.5, 0.25], ["Pt", "2d", 0, 0.5, 0.75], ["Zn", "2b", 0, 0, 0.5]], "relaxed_in": "r²SCAN", "starting_structure": "a calculated one from the Alexandria database"}, "values": {"mean_charges_e": {"Nb": 1.46, "Ru": -0.57, "Pt": -1.19, "Zn": 0.3}, "mean_basin_volumes_Å3": {"Nb": 12.3, "Ru": 16.8, "Pt": 19.3, "Zn": 11.3}}, "ground_state": {"method": "r²SCAN", "program": "our DFT code", "energy_above_hull_meV_per_atom": 12, "magnetic_order": "none"}, "run_times": {"this_property": ["Our DFT code, r²SCAN single point with Bader charges (4 atoms, 3,456 k-points): 29 s on 4 vCPUs (AMD EPYC)."]}}